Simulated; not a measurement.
{"step": "MoH* → Mo* + H*", "face": "tetragonal MoSi₂(110)", "about": "Part of a network of reactions for the thermal atomic layer deposition of MoSi2 on itself. The slab was cut from the crystal at rev-vdW-DF2's lattice (a = 3.215, c = 7.867 Å), and is 6.8 Å thick, with its lowest 50% of atoms held and Mo and Si outermost. In rev-vdW-DF2 its surface energy is 8% above that of the lowest face that was tried, (112), at chemical potentials midway between those of the film's equilibria with its two neighbouring solids. In rev-vdW-DF2's tests of this slab with Cl, CO and an adatom, a finer k-mesh than the energies' moved an energy of adsorption by up to 0.005 eV (0.2%), a wider cell (where the site was the same) by 0.007 eV (0.3%), and more held layers by 0.04 eV (2.1%), where the percentages are of those energies' mean size. The film is taken to be this form of the crystal, though it may grow in another, or be amorphous.", "method": "Plane-wave PAW DFT in our DFT code. rev-vdW-DF2 made the structures and vibrations, from starts that learned potentials proposed, and r²SCAN+rVV10, optB88-vdW and RPBE are single points on those structures. optB88-vdW is close kin to rev-vdW-DF2, so their agreement shows little, and RPBE has no dispersion, so it binds large fragments too weakly. A star marks what is adsorbed. Each fragment is alone in its cell on a clean face, where a film that grows is crowded and rough. Energies are electronic, with no zero-point energy unless they say so. The slab is Mo28Si56, with its lowest 42 atoms held, in a cell of 1.25 nm² by 22.5 Å, with a dipole correction. Its k-mesh is 2×2 shifted for structures and 3×3 for energies, which are extrapolated from a Gaussian smearing of 0.2 eV. Each energy had a search for lower electronic states. rev-vdW-DF2's also tested for a magnet, and the other methods have spin only where it found one. Wavenumbers are with the slab held still, so by the reduced mass the stretch of a bond to one of its atoms is too low, by up to about half where that atom is much the lighter. Reactants and products are each at their lowest found, and apart, from runs that aren't among those timed here. Atoms count as bonded within 1.22 times the sum of their covalent radii plus 0.1 Å, and hollows of different stacking aren't told apart.", "search": "The learned potential PET-MAD began 18 scans and 40 guesses with the bonds half made, and refined the lowest, which it also tried at 24 other places. Another learned potential climbed from 32 copies of the lowest tops. DFT tried 4 of the lowest paths, and a lower one may exist. Moves between sites and conformers are taken to be faster than the step. One calculator jumped between all these structures, which is the likely cause of any warning on its trajectory's energy.", "known_errors": ["Against 15 barriers of small molecules on Ru, Rh, Ir and NiAl, derived from measurements (three are those of functionals that match molecular beams, one of them RPBE), the mean absolute error was 0.41 eV (46% of the mean size) in rev-vdW-DF2, 0.50 (55%) in r²SCAN+rVV10, 0.35 (39%) in optB88-vdW and 0.16 (18%) in RPBE. On average rev-vdW-DF2 put the 7 from the gas 0.56 eV (77%) too low, the 5 splittings on the surface 0.29 eV (31%) too low and the 3 recombinations 0.28 eV (22%) too high. In rev-vdW-DF2, 29 differences between them of over 0.2 eV (0.87 on average) were 58% off, and 86% had the right sign. So rev-vdW-DF2 missed our pass mark (0.2 eV and 25%, with differences under 50% off and 85% right in sign). RPBE met it. Trends between faces are barely tested. No measured case had a halogen, a precursor or a large ligand, or was on Mo or a silicide.", "In all 26 whole reactions that were checked against tabulated enthalpies (of metal halides, carbonyls and RuO₄), all four methods put the way from the gaseous precursor to the film too far uphill, by a mean 1.6 to 1.9 eV a molecule (47% to 57% of the mean size). Their spread doesn't show this error, and how it's shared among the steps is unknown.", "A random 162 steps were searched again on PET-MAD alone, about three times as hard and from another seed. In rev-vdW-DF2 its top was over 0.1 eV lower (about 14% of a typical barrier) in 24, and that much higher in 11. Only 10 of the lower ones were converged saddles that lead to the products, and those were at most 0.5 eV lower.", "As a test of the program alone, VASP made r²SCAN+rVV10 single points on the same structures for 1099 steps of smaller fragments without spin. Its barriers differed from our DFT code's by a mean 0.004 eV (0.6% of their mean size), and by at most 0.03."], "outcome": "The top is a saddle that was converged on DFT's forces, with a negative curvature along its mode. DFT relaxations from its two sides gave the structures before and after it. Those could stop at 0.05 eV/Å, so either may be a shelf and no true minimum.", "top_above_the_reactants_eV": {"rev-vdW-DF2": 0.32, "r²SCAN+rVV10": 0.34, "optB88-vdW": 0.33, "RPBE": 0.31, "range": "0.03 eV, 9% of their mean size (0.02 eV without RPBE)"}, "reaction_energy_eV": {"rev-vdW-DF2": 0.31, "r²SCAN+rVV10": 0.41, "optB88-vdW": 0.28, "RPBE": 0.32, "range": "0.13 eV, 39% of their mean size (0.13 eV without RPBE)", "signs": "agree"}, "rates": {"about": "By transition-state theory, at kT/h over the highest in free energy of the top and the two sides, with no tunnelling, diffusion or count of equivalent paths. Where two fragments meet, a constant is per site, and is to be multiplied by both coverages. The adsorbate's atoms vibrate harmonically on a rigid slab, with imaginary modes and those under 50 cm⁻¹ raised to that, which understates the entropy of what is loosely bound.", "°C": [200, 300, 400], "forward": {"rev-vdW-DF2_zero_point_change_to_the_top_eV": -0.04, "rev-vdW-DF2_prefactor_over_the_top_at_300_°C_per_s": "8.4e+12", "log10_rate_constant_per_s": {"rev-vdW-DF2": [9.9, 10.4, 10.8], "r²SCAN+rVV10": [9.2, 10.0, 10.6], "optB88-vdW": [9.7, 10.3, 10.7], "RPBE": [10.0, 10.5, 10.9], "range": [0.8, 0.5, 0.3], "range_without_RPBE": [0.7, 0.4, 0.2]}}, "backward": {"rev-vdW-DF2_zero_point_change_to_the_top_eV": -0.01, "rev-vdW-DF2_prefactor_over_the_top_at_300_°C_per_s": "4.1e+12", "log10_rate_constant_per_s": {"rev-vdW-DF2": [12.7, 12.7, 12.7], "r²SCAN+rVV10": [13.0, 13.1, 13.1], "optB88-vdW": [12.2, 12.3, 12.3], "RPBE": [12.9, 12.8, 12.8], "range": [0.8, 0.8, 0.8], "range_without_RPBE": [0.8, 0.8, 0.8]}}}, "in_rev-vdW-DF2": {"apart": {"MoH*": "Mo to 2 Mo and 2 Si; H to 1 Mo", "Mo*": "Mo to 2 Mo and 2 Si", "H*": "H to 1 Mo"}, "along_the_path": {"before": {"eV_against_the_top_on_the_structures_mesh": -0.33, "parting_Mo1–H2_Å": 1.97, "bonded": "Mo to 2 Mo and 2 Si; H to 1 Mo"}, "top": {"eV_against_the_top_on_the_structures_mesh": 0.0, "parting_Mo1–H2_Å": 3.07, "bonded": "Mo to 2 Mo and 2 Si; H to 1 Mo"}, "after": {"eV_against_the_top_on_the_structures_mesh": 0.0, "parting_Mo1–H2_Å": 3.1, "bonded": "Mo to 2 Mo and 2 Si; H to 1 Mo and 1 Si"}}, "at_the_top": {"bonds_to_the_slab_Å": {"Mo1–Si(s)": [2.32, 2.35], "Mo1–Mo(s)": [2.41, 3.26], "H2–Mo(s)": [1.81]}, "bader_charge_e": -0.49, "bader_charges_e": {"Mo1": -0.1, "H2": -0.39}, "work_function_eV": {"clean": 4.45, "with_it": 4.16}, "d_band_centre_of_the_bonded_atoms_when_clean_eV": -0.11, "largest_move_of_a_slab_atom_Å": 0.27, "wavenumbers_cm-1": "175i 116 163 241 545 1460", "structure_Å": "Mo1 0.00 0.00 1.67; H2 -2.93 0.84 1.34; Si(s) -1.46 -0.91 0.07; Si(s) 0.43 1.52 -0.03; Mo(s) 1.21 -1.19 -0.05; Mo(s) -2.17 1.74 -0.04"}}, "notes": ["In r²SCAN+rVV10 the top lies below the reactants or the products, so the barrier is only the rise to the higher of those."], "run_times": ["a search for a fragment's poses with the learned potential PET-MAD (86 atoms): 117 s on 16 vCPUs (Intel Xeon).", "a search for a step's saddles with the learned potential PET-MAD (86 atoms): 934 s on 16 vCPUs (Intel Xeon).", "rev-vdW-DF2 search for a saddle and its ends in our DFT code, with the learned potential PET-MAD choosing the steps, 2 runs (86 atoms): 275 to 1,286 s each on 16 vCPUs (AMD EPYC, Intel Xeon).", "rev-vdW-DF2 relaxation of a slab in our DFT code (84 atoms): 23 s on 16 vCPUs (AMD EPYC).", "rev-vdW-DF2 single point on a slab in our DFT code, with a search for lower electronic states, 3 runs (84 to 86 atoms): 35 to 559 s each on 16 vCPUs (AMD EPYC, Intel Xeon).", "r²SCAN+rVV10 single point on a slab in our DFT code, with a search for lower electronic states, 2 runs (84 to 86 atoms): 132 to 251 s each on 16 vCPUs (AMD EPYC, Intel Xeon).", "optB88-vdW single point on a slab in our DFT code, with a search for lower electronic states, 2 runs (84 to 86 atoms): 63 to 136 s each on 16 vCPUs (Intel Xeon).", "RPBE single point on a slab in our DFT code, with a search for lower electronic states, 2 runs (84 to 86 atoms): 39 to 101 s each on 16 vCPUs (Intel Xeon).", "searches for saddles and their ends with a learned potential, and not DFT (86 atoms): 17 s on one shared H100.", "rev-vdW-DF2 force constants of an adsorbate by finite differences in our DFT code (86 atoms): 137 s on 16 vCPUs (AMD EPYC)."]}